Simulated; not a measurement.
{"formula": "Sn2Te3", "space_group": "Pnma", "property": "Bader charges", "method": {"name": "r²SCAN+rVV10, with Bader's analysis of the density", "program": "our DFT code", "known_error": "In our tests on over 100 crystals, our DFT code's and VASP's mean charges of an element differed by 0.01 e in the median, and by about 0.3 e at most, in perchlorates, where our DFT code's match a calculation with all the electrons."}, "notes": ["Sites are numbered by element in the order of the structure's list, and are given only where an element's atoms differ by 0.05 e or more.", "A Bader charge is not an oxidation state: in a salt it's usually smaller, and in an alloy it also counts how the atoms share the space.", "Our own script averages the atoms' charges, and gives any maximum of the density on a bond between two like atoms of a non-metal or metalloid to those atoms.", "The values leave out spin–orbit coupling."], "caution": "The crystal's structure or ground state is in some doubt; see the notes after the results.", "structure": {"cell": {"a": 17.689, "b": 8.195, "c": 4.666}, "sites": [["Sn", "8d", 0.1102, 0.0194, 0.2353], ["Te", "4c", 0.0393, 0.25, 0.8097], ["Te", "4c", 0.2296, 0.25, 1.0042], ["Te", "4c", 0.3697, 0.25, 0.297]], "relaxed_in": "r²SCAN+rVV10", "starting_structure": "a calculated one from the Open Quantum Materials Database"}, "values": {"mean_charges_e": {"Sn": 0.67, "Te": -0.45}, "charges_of_unlike_sites_e": {"Te1": -0.63, "Te2": -0.36, "Te3": -0.36}, "mean_basin_volumes_Å3": {"Sn": 27.6, "Te": 38.0}}, "ground_state": {"method": "r²SCAN+rVV10", "program": "our DFT code", "energy_above_hull_meV_per_atom": 103, "magnetic_order": "none"}, "notes_on_the_results": {"notes": ["The remaining notes are on the crystal's structure and ground state.", "Another structure of this formula, one from Alexandria in space group R-3m, lies 102 meV per atom below the crystal.", "The ground state's band edges weren't searched for again with spin–orbit coupling, so its gap with that may be too wide.", "In r²SCAN+rVV10, a gap as narrow as this crystal's is often half the real one, or less."]}, "run_times": {"this_property": ["Our DFT code, r²SCAN+rVV10 single point with Bader charges (20 atoms, 64 k-points): 25 s on 16 vCPUs (AMD EPYC)."]}}